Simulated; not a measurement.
{"material": "MnSb on diamond(001)", "family": "contacts to diamond", "design": {"semiconductor": "diamond", "face": "(001)", "contact": "MnSb", "termination": null}, "method": "Our DFT code. The contact is strained by up to 7% to fit the semiconductor's face, in up to eight orientations. For each, the learned potential PET-MAD searches where the two crystals end and how their outer atoms lie. Cells are ranked by its interface energy plus its energy for straining 1 nm of the contact. The lowest four, of those within 0.4 J/m² of the lowest, are relaxed in r²SCAN with PAW at 480 eV. Each alternates semiconductor and contact, with no vacuum and two interfaces, which are searched separately. Unless the face is polar, its barrier is the mean of the two. The electrostatic potential in the semiconductor's middle places the bulk's HSE06 band edges against r²SCAN's Fermi level, and the result is the mean over the cells. A cell's k-mesh is shifted to leave out the zone's centre and its other high-symmetry points, so that r²SCAN's narrow gap holds the Fermi level back less. VASP supplied the edges' small steps from the k-mesh to the true extrema, and the valence edge's rise by spin–orbit coupling.", "check_against_measurements": {"summary": "This method failed its comparison with measurements on such contacts. Against published hole barriers of 38 contacts on bare or terminated diamond, it was 0.62 eV off (root mean square), and 0.31 eV too high on average. The difference between two contacts or terminations was 0.66 eV off, which ties with the 0.67 eV of predicting none. Compounds and interface energies are unchecked. That comparison came before terminated faces were made to keep their order, and a rerun of most of those cases was no better. The calculated gap is 5.30 eV, against a measured 5.47 (as quoted by Baumann and Nemanich, Journal of Applied Physics 83, 2072, 1998). So these values are this method's, and aren't known to be a real contact's.", "properties": {}}, "no_result": "1 of its 1 cells gave no result, as their electrons didn't reach self-consistency, their distances or energies were impossible, or their runs were lost.", "run_times": ["structure search with the learned potential PET-MAD (204 atoms): 1,442 s on 16 vCPUs (AMD EPYC)."]}